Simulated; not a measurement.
{"formula": "WS2", "space_group": "P6_3/mmc", "property": "a dopant's or impurity's charge states, levels and formation energy", "of": {"defect": "interstitial Au"}, "series": ["Guests between the atoms in WS2 (P6_3/mmc)", "Au between the atoms in different crystals"], "results": {"r²SCAN+rVV10": {"method": {"name": "r²SCAN+rVV10 supercell at one k-point, searched from several starting structures in PBEsol, corrected for its size, and set against HSE06's band edges, with the energies of the states that are stable or nearly so from a larger supercell of 114 atoms at four k-points", "program": "VASP 6.6.1 for the supercells and the alignment of the band edges, and our DFT code for the host's permittivities, gap in HSE06 and competing phases, with our own scripts for the search, the relaxations and the size correction", "known_error": "As it's run here, against 10 measured levels of interstitials (all in Si or Ge), this method was 0.08 eV off on average, or 7% of the gap (18% at worst), where guessing mid-gap is 27% off. Any that it didn't find in the gap (2) count as at its edge. That passed our mark. As it's run here, against 33 measured levels of 4d and 5d metals on a site (21 in Si or Ge), this method was 0.18 eV off on average, or 14% of the gap (35% at worst), and mostly too high, where guessing mid-gap is 26% off. Any that it didn't find in the gap (5) count as at its edge. That passed our mark. The tests of the method as it's run here weren't blind: the calculation, and our rules for which values count, were refined after results on those cases had been seen, though nothing was fitted to them. Formation energies were checked only for 8 interstitial 3d metals in Si, and were 0.43 eV (16%) from measured ones on average, and mostly too low.", "formation_energies": "They are VASP's, all raised by 0.03 eV, which is our DFT code's difference from it on single points at a charge of +1, each with its own elements. That is because VASP's PAW files here are lighter."}, "values": {"host_band_gap_in_HSE06_eV": 1.58, "stable_charges": [1, 0, -1], "transition_levels": [{"charges": "+1/0", "above_valence_band_eV": 1.21, "below_conduction_band_eV": 0.37}, {"charges": "0/-1", "above_valence_band_eV": 1.29, "below_conduction_band_eV": 0.29}], "formation_energy_with_fermi_level_at_valence_band_top_eV": {"+1": 2.26, "0": 3.46, "-1": 4.75}, "formation_energy_with_fermi_level_in_mid_gap_eV": 3.05, "growth_for_these_energies": {"favours_the_defect": "most", "chemical_potentials_from_elements_at_0_K_eV": {"Au": 0.0}, "in_equilibrium_with": ["elemental Au"]}, "unpaired_electrons": {"+1": 0, "0": 1, "-1": 0}, "capture_of_a_carrier": {"check_of_the_relaxation_energy": {"method": "r²SCAN+rVV10 in VASP, on its own structures, corrected for each cell's size", "in_the_first_supercell_at_one_k_point_eV": 0.27, "in_114_atoms_with_four_k_points_eV": 0.27}, "charge_before": 0, "captures": "hole", "zero_phonon_line_eV": 1.21, "relaxation_energy_eV": 0.27, "mean_phonon_energy_meV": null, "huang_rhys_factor": null, "classical_barrier_to_nonradiative_capture_eV": null, "emission_peak_if_radiative_eV": 0.94, "emission_width_at_300_K_eV": null}}, "bader_charges": {"method": "Bader's partition of r²SCAN+rVV10's density in our DFT code, on VASP's structures and spins, in units of e. They are usually much smaller than formal charges.", "by_the_cell's_charge": {"+1": {"guest": 0.26, "nearest_neighbours": [{"element": "S", "count": 4, "mean_charge": -0.71, "in_the_perfect_crystal": -0.73}]}, "0": {"guest": 0.25, "nearest_neighbours": [{"element": "S", "count": 6, "mean_charge": -0.73, "in_the_perfect_crystal": -0.73}]}, "−1": {"guest": 0.11, "nearest_neighbours": [{"element": "S", "count": 6, "mean_charge": -0.73, "in_the_perfect_crystal": -0.73}]}}}, "second_code": {"method": "Our DFT code repeated the stable states in r²SCAN+rVV10 as single points on VASP's structures and spins, with its own PAW files and its own energies of the elements. It then searched each for a lower electronic state, with the spin free and the atoms held. The structures, the band edges, any change in a larger supercell and any hydrogen-like estimate are taken from the first calculation, so those aren't checked.", "levels_above_valence_band": {"(+1/0)": {"VASP_eV": 1.21, "dft_eV": 1.19, "difference_as_percent_of_the_gap": -1.1}, "(0/−1)": {"VASP_eV": 1.29, "dft_eV": 1.28, "difference_as_percent_of_the_gap": -0.3}}, "formation_energy_from_the_elements_in_mid_gap": {"VASP_eV": 3.01, "dft_eV": 3.05, "difference_as_percent": 1.1}, "search_by_charge": {"+1": "It found no state more than 0.05 eV lower.", "0": "It found no state more than 0.05 eV lower.", "−1": "It found no state more than 0.05 eV lower."}}, "g0w0": {"method": "Our DFT code ran G₀W₀ from r²SCAN, without spin–orbit coupling, on the host's own cell, with a k-mesh of 5×5×2, and on the defect's closed shells, with the supercell's 54 sites and one k-point. A closed shell's quasiparticle gives the level with the atoms held, and our own code corrects that for the cell's size, taking its charge as a point. It also adds the change that treating the layers as dielectric slabs makes to r²SCAN+rVV10's level in that cell. VASP's energy of the relaxation that follows is added where an electron leaves, and subtracted where one arrives. A level that takes several electrons at once is the mean of its steps. These levels weren't converged in the cell's size or checked against measurements, and a d or f level can depend strongly on the functional from which G₀W₀ starts.", "host's_gap_eV": 1.58, "levels": {"(+1/0)": {"r²SCAN+rVV10's_level_as_percent_of_HSE06's_gap": 76, "G₀W₀'s_level_above_its_valence_band_eV": 1.25, "as_percent_of_its_gap": 79, "steps": [{"from_charge": 1, "to_charge": 0, "G₀W₀'s_level_with_the_atoms_held_eV": 1.59, "r²SCAN+rVV10's_relaxation_energy_eV": 0.32, "change_in_a_larger_supercell_eV": -0.02}]}, "(0/−1)": {"r²SCAN+rVV10's_level_as_percent_of_HSE06's_gap": 81, "G₀W₀'s_level_above_its_valence_band_eV": 1.4, "as_percent_of_its_gap": 89, "steps": [{"from_charge": -1, "to_charge": 0, "G₀W₀'s_level_with_the_atoms_held_eV": 1.42, "r²SCAN+rVV10's_relaxation_energy_eV": 0.04, "change_in_a_larger_supercell_eV": -0.05}]}}}}, "HSE06": {"method": {"name": "HSE06 supercell at one k-point, with the atoms relaxed from where r²SCAN+rVV10 left them after a search in PBEsol, and corrected for its size, with r²SCAN+rVV10's changes of energy in a larger supercell of 114 atoms at four k-points", "program": "Our DFT code, after the semilocal runs in VASP 6.6.1, with our own scripts for the search, the relaxations and the size correction", "known_error": "As it's run here, against 9 measured levels of interstitials (all in Si or Ge), this method was 0.13 eV off on average, or 12% of the gap (28% at worst), where guessing mid-gap is 26% off. Any that it didn't find in the gap (2) count as at its edge. That missed our pass mark, since it lacked over a fifth of the levels. It gave no value for 1 more. As it's run here, against 33 measured levels of 4d and 5d metals on a site (21 in Si or Ge), this method was 0.12 eV off on average, or 10% of the gap (32% at worst), and mostly too high, where guessing mid-gap is 26% off. Any that it didn't find in the gap (6) count as at its edge. That passed our mark. The tests of the method as it's run here weren't blind: the calculation, and our rules for which values count, were refined after results on those cases had been seen, though nothing was fitted to them."}, "values": {"host_band_gap_eV": 1.59, "stable_charges": [1, 0, -1], "transition_levels": [{"charges": "+1/0", "above_valence_band_eV": 1.29, "below_conduction_band_eV": 0.3}, {"charges": "0/-1", "above_valence_band_eV": 1.35, "below_conduction_band_eV": 0.24}], "capture_of_a_carrier": {"check_of_the_relaxation_energy": {"method": "r²SCAN+rVV10 in VASP, on its own structures, corrected for each cell's size", "in_the_first_supercell_at_one_k_point_eV": 0.27, "in_114_atoms_with_four_k_points_eV": 0.27}, "charge_before": 0, "captures": "hole", "zero_phonon_line_eV": 1.29, "relaxation_energy_eV": 0.27, "mean_phonon_energy_meV": null, "huang_rhys_factor": null, "classical_barrier_to_nonradiative_capture_eV": null, "emission_peak_if_radiative_eV": 1.03, "emission_width_at_300_K_eV": null}}}, "DD-RSH-CAM": {"method": {"name": "DD-RSH-CAM supercell at one k-point, with the atoms relaxed from where r²SCAN+rVV10 left them after a search in PBEsol, and corrected for its size, with r²SCAN+rVV10's changes of energy in a larger supercell of 114 atoms at four k-points", "program": "Our DFT code, after the semilocal runs in VASP 6.6.1, with our own scripts for the search, the relaxations and the size correction", "known_error": "As it's run here, against 9 measured levels of interstitials (all in Si or Ge), this method was 0.23 eV off on average, or 20% of the gap (54% at worst), and mostly too high, where guessing mid-gap is 26% off. Any that it didn't find in the gap (2) count as at its edge. That missed our pass mark, since it lacked over a fifth of the levels. It gave no value for 1 more. As it's run here, against 31 measured levels of 4d and 5d metals on a site (21 in Si or Ge), this method was 0.17 eV off on average, or 13% of the gap (32% at worst), and mostly too high, where guessing mid-gap is 25% off. Any that it didn't find in the gap (6) count as at its edge. That passed our mark. It gave no value for 2 more. The tests of the method as it's run here weren't blind: the calculation, and our rules for which values count, were refined after results on those cases had been seen, though nothing was fitted to them."}, "values": {"host_band_gap_eV": 1.62, "stable_charges": [1, 0, -1], "transition_levels": [{"charges": "+1/0", "above_valence_band_eV": 1.19, "below_conduction_band_eV": 0.43}, {"charges": "0/-1", "above_valence_band_eV": 1.37, "below_conduction_band_eV": 0.25}], "capture_of_a_carrier": {"check_of_the_relaxation_energy": {"method": "r²SCAN+rVV10 in VASP, on its own structures, corrected for each cell's size", "in_the_first_supercell_at_one_k_point_eV": 0.27, "in_114_atoms_with_four_k_points_eV": 0.27}, "charge_before": 0, "captures": "hole", "zero_phonon_line_eV": 1.19, "relaxation_energy_eV": 0.14, "mean_phonon_energy_meV": null, "huang_rhys_factor": null, "classical_barrier_to_nonradiative_capture_eV": null, "emission_peak_if_radiative_eV": 1.05, "emission_width_at_300_K_eV": null}}}}, "agreement": "The functionals r²SCAN+rVV10, HSE06 and DD-RSH-CAM agree that this defect can turn positive (a donor level) or negative (an acceptor level), and that it is stable at a charge of +1, 0 and −1. A level counts here however deep it is, and needn't dope the crystal. Of the levels that can be compared, (+1/0) differs most: r²SCAN+rVV10, HSE06 and DD-RSH-CAM put it 77%, 81% and 73% of the way up their gaps, and differ by 8% of the gap. These results aren't independent: the hybrids start from r²SCAN+rVV10's structures and spins, or from each other's, and try no other charge, and r²SCAN+rVV10 takes HSE06's band edges.", "formation_energy_from_the_elements_in_mid_gap": {"about": "The guest comes from its element at 0 K, and any atom that it replaces returns to its own, so no compound limits their chemical potentials. The Fermi level is in the middle of HSE06's gap, and each method has its own lowest charge there. The elements have r²SCAN's structures and magnetic orders in each method, but for weak moments and moves worth under 0.05 eV, and any change that r²SCAN found in a larger supercell is added in each. Unless it's noted otherwise, the r²SCAN and rev-vdW-DF2 values are VASP's, shifted by our DFT code's difference from it on single points in r²SCAN. The HSE06 value comes from the same code and supercells as its levels, with no dispersion forces. The rev-vdW-DF2 value comes from single points in VASP on r²SCAN's structures and spins, at each charge within 0.5 eV of the lowest in r²SCAN. HSE06's and rev-vdW-DF2's formation energies haven't been checked against measurements.", "r²SCAN+rVV10": {"program": "VASP, shifted towards our DFT code", "charge": 1, "energy_eV": 3.05}, "HSE06": {"program": "our DFT code", "charge": 1, "energy_eV": 3.15, "by_charge_with_fermi_level_at_valence_band_top_eV": {"+1": 2.35, "0": 3.65, "−1": 5.0}}, "rev-vdW-DF2": {"program": "VASP, shifted towards our DFT code", "charge": 1, "energy_eV": 3.06}, "agreement": {"on_the_sign": "they agree", "spread_eV": 0.1, "spread_as_percent_of_the_mean_size": 3}}, "explaining_quantities": {"about": "These are for the first supercell, and the charges that came out stable, except those whose energy is only an estimate. Each functional relaxes from the last one's structure, and stops once it's predicted to gain under 8 meV more (16 in r²SCAN, after its first step), so distances may be a few hundredths of an Å off its own minimum, or still the last one's. One k-point can split bonds that should be equal, by as much as 6% for a soft centre in a narrow gap, and so a splitting of that size doesn't show a real distortion. A guest's move off its site may be false too. Orbitals are Kohn–Sham ones at the supercell's one k-point, which misses the band edges, and count from that functional's own valence-band top with no correction for the cell's charge, so they aren't transition levels. The nearest atoms needn't all be bonded.", "host_band_edges_on_r²SCAN+rVV10's_structure_with_the_mean_potentials_aligned": {"r²SCAN+rVV10": {"valence_band_top_eV": 0.0, "conduction_band_bottom_eV": 1.15}, "HSE06": {"valence_band_top_eV": -0.25, "conduction_band_bottom_eV": 1.33}}, "host_static_permittivity_in_r²SCAN_principal_values": [5.4, 13.3, 13.3], "r²SCAN+rVV10": {"moments_and_shares": "within VASP's atomic spheres", "by_charge": {"+1": {"nearest_atoms_Å": {"S": [2.19, 2.41, 2.43, 2.44]}, "largest_move_of_a_host_atom_Å": 0.31, "the_cell's_moment_μB": 0, "highest_filled_orbital": {"eV": -0.3, "percent_on_the_guest": 2}, "lowest_empty_orbital": {"eV": 1.44, "percent_on_the_guest": 4}}, "0": {"nearest_atoms_Å": {"S": [2.53, 2.54, 2.54, 2.54, 2.54, 2.55]}, "largest_move_of_a_host_atom_Å": 0.17, "the_cell's_moment_μB": 1, "moment_on_the_guest_μB": 0.13, "highest_filled_orbital": {"eV": 0.85, "percent_on_the_guest": 17}, "lowest_empty_orbital": {"eV": 0.99, "percent_on_the_guest": 16}}, "-1": {"nearest_atoms_Å": {"S": [2.52, 2.54, 2.54, 2.54, 2.54, 2.55]}, "largest_move_of_a_host_atom_Å": 0.19, "the_cell's_moment_μB": 0, "highest_filled_orbital": {"eV": 0.92, "percent_on_the_guest": 16}, "lowest_empty_orbital": {"eV": 1.46, "percent_on_the_guest": 0}}}}, "HSE06": {"moments_and_shares": "Hirshfeld's and Voronoi's, in our DFT code", "by_charge": {"+1": {"nearest_atoms_Å": {"S": [2.19, 2.42, 2.44, 2.44]}, "largest_move_of_a_host_atom_Å": 0.3, "the_cell's_moment_μB": 0, "highest_filled_orbital": {"eV": -0.34, "percent_on_the_guest": 2}, "lowest_empty_orbital": {"eV": 1.9, "percent_on_the_guest": 4}}, "0": {"nearest_atoms_Å": {"S": [2.54, 2.55, 2.55, 2.55, 2.55, 2.55]}, "largest_move_of_a_host_atom_Å": 0.18, "the_cell's_moment_μB": 1, "moment_on_the_guest_μB": 0.15, "highest_filled_orbital": {"eV": 1.03, "percent_on_the_guest": 16}, "lowest_empty_orbital": {"eV": 1.45, "percent_on_the_guest": 14}}, "-1": {"nearest_atoms_Å": {"S": [2.53, 2.54, 2.55, 2.55, 2.55, 2.56]}, "largest_move_of_a_host_atom_Å": 0.19, "the_cell's_moment_μB": 0, "highest_filled_orbital": {"eV": 1.1, "percent_on_the_guest": 15}, "lowest_empty_orbital": {"eV": 1.93, "percent_on_the_guest": 1}}}}, "DD-RSH-CAM": {"moments_and_shares": "Hirshfeld's and Voronoi's, in our DFT code", "by_charge": {"+1": {"nearest_atoms_Å": {"S": [2.2, 2.42, 2.44, 2.45]}, "largest_move_of_a_host_atom_Å": 0.31, "the_cell's_moment_μB": 0, "highest_filled_orbital": {"eV": -0.32, "percent_on_the_guest": 2}, "lowest_empty_orbital": {"eV": 1.94, "percent_on_the_guest": 4}}, "0": {"no_atom_moved_in_this_functional": true, "nearest_atoms_Å": {"S": [2.54, 2.55, 2.55, 2.55, 2.55, 2.55]}, "largest_move_of_a_host_atom_Å": 0.17, "the_cell's_moment_μB": 1, "moment_on_the_guest_μB": 0.15, "highest_filled_orbital": {"eV": 1.01, "percent_on_the_guest": 15}, "lowest_empty_orbital": {"eV": 1.51, "percent_on_the_guest": 14}}, "-1": {"no_atom_moved_in_this_functional": true, "nearest_atoms_Å": {"S": [2.53, 2.55, 2.55, 2.55, 2.55, 2.56]}, "largest_move_of_a_host_atom_Å": 0.19, "the_cell's_moment_μB": 0, "highest_filled_orbital": {"eV": 1.08, "percent_on_the_guest": 14}, "lowest_empty_orbital": {"eV": 1.96, "percent_on_the_guest": 1}}}}}, "structure": {"host": {"relaxed_in": "r²SCAN+rVV10", "relaxed_by": "our DFT code", "cell": {"a": 3.17, "c": 12.494}, "sites": [["W", "2c", "1/3", "2/3", 0.25], ["S", "4f", "1/3", "2/3", 0.6249]], "starting_structure": "a measured one from the Crystallography Open Database"}, "defect_in_r²SCAN+rVV10": {"supercell_vectors_Å": [[9.511, 0.0, 0.0], [4.756, 8.237, 0.0], [0.0, 0.0, 12.494]], "the_16_nearest_atoms_from_the_guest_by_charge_Å": {"+1": [["S", 0.03, 0.01, -2.19], ["S", -1.69, -0.98, 1.4], ["S", 0.04, 1.99, 1.39], ["S", 1.75, -0.97, 1.4], ["W", 0.02, 0.0, 2.89], ["S", -3.13, 0.0, -1.98], ["S", -1.56, -2.73, -1.98], ["S", -1.55, 2.75, -1.98], ["S", 1.62, -2.73, -1.98], ["S", 1.6, 2.75, -1.98], ["S", 3.19, 0.0, -1.98], ["S", -3.14, 1.84, 1.38], ["S", 0.03, -3.65, 1.38], ["S", 3.21, 1.85, 1.38], ["W", -1.59, -0.93, -3.59], ["W", 0.03, 1.89, -3.59]], "0": [["S", 0.0, 1.84, -1.73], ["S", 1.61, 0.92, 1.74], ["S", 0.0, -1.86, 1.73], ["S", -1.61, 0.92, 1.74], ["S", 1.6, -0.94, -1.74], ["S", -1.61, -0.94, -1.73], ["W", -0.01, 1.83, 3.27], ["W", -1.59, 0.91, -3.27], ["W", 1.58, -0.93, 3.27], ["W", 1.59, 0.91, -3.27], ["W", 0.0, -1.84, -3.27], ["W", -1.6, -0.93, 3.27], ["S", 0.0, 3.65, 1.68], ["S", 3.16, 1.82, -1.68], ["S", -3.17, 1.82, -1.68], ["S", 3.16, -1.83, 1.68]], "-1": [["S", 0.0, 1.84, -1.73], ["S", -0.01, -1.86, 1.73], ["S", -1.61, 0.91, 1.74], ["S", 1.6, -0.93, -1.73], ["S", 1.61, 0.92, 1.74], ["S", -1.62, -0.94, -1.73], ["W", 0.0, 1.82, 3.27], ["W", -1.59, 0.9, -3.27], ["W", 1.58, -0.92, 3.27], ["W", 0.0, -1.84, -3.27], ["W", 1.59, 0.91, -3.28], ["W", -1.6, -0.93, 3.28], ["S", 0.0, 3.64, 1.69], ["S", 3.16, 1.82, -1.69], ["S", -3.17, 1.82, -1.69], ["S", 3.16, -1.84, 1.69]]}}}, "notes": {"on all the methods": ["Charges from +3 to −1 were calculated, in a supercell of 54 atoms whose images lie 9.5 Å apart. There, at one mean-value k-point, away from Γ, VASP relaxed 52 defect structures with PBEsol, and then, with r²SCAN+rVV10, the best at each charge that the defect held. A relaxation stops, often at its first step in the second functional, once it is predicted to gain under 4 meV more in the first or 8 meV in the second (16 after its first step), and that gain is counted. One that runs out of steps may have up to 50 meV left. The size correction (after Kumagai and Oba) uses a static permittivity of 5.4 to 13.3 by axis. That correction takes the crystal as uniform, and served for the search's comparisons of sites, structures and spins in PBEsol and r²SCAN+rVV10, and for relaxation energies. For the formation energies and levels it was then replaced, in each functional and supercell, by a like correction for a Gaussian charge in a stack of dielectric slabs, one for each layer, with 0.8 Å of vacuum between them and the same overall permittivities. That includes a dipole across the nearest gap between layers, whose size was matched to the far atoms' potentials. None of the tests against measurements used the slabs. Of the structures in PBEsol, 36 began from random places, at charges of +1, 0 and −1. Where PBEsol left other forms near the best there, the lowest few were relaxed in r²SCAN+rVV10 too. Last, three in PBEsol began from the best structure of a nearby charge. That stage found no clearly lower state that is counted. Since the first supercell's size can decide between close structures, two more of them, at a charge of +1, were relaxed in r²SCAN+rVV10 in a larger one too. No clearly lower state came of that.", "Only its likeliest places and some random ones were calculated, so a lower one may have been missed.", "A guest that takes a host atom's site, and leaves that atom between the others, can count as this defect too, but the search often misses such forms. The values aren't compared with those of the two as separate defects, which may cost less.", "Only the nearest neighbours are listed, so longer bonds may be left out.", "Every value leaves out spin–orbit coupling, which in r²SCAN+rVV10 narrows the host's gap by 0.05 eV (4%). It is strong in the 5d shell of Au, so any level or spin that involves that shell is less sure.", "The host was relaxed with its symmetry kept. On a coarser k-mesh that both codes took, VASP's gap with the supercell's PAW files differs from our DFT code's in HSE06 by +0.033 eV (+2.1%), and in DD-RSH-CAM by +0.042 eV (+2.6%). The conduction-band bottom is set by our DFT code's gap, so depths below it from VASP's cells would change by as much against VASP's own.", "DD-RSH-CAM's share of exact exchange comes from the electronic permittivity in r²SCAN, and wasn't made self-consistent. Fitted to the screening in the random-phase approximation on r²SCAN's bands, its inverse range is 1.40 Å⁻¹.", "The search can still miss a lower structure. In 91 settled defects of a random sample, twelve further random starting structures at each charge that they held lowered the least energy at some Fermi level by over 0.1 eV in 11, in r²SCAN's first supercell. The median of those falls was 0.4 eV (17% of the gap), and the largest 1.9 eV. Counting unstable charges too, 27 of 424 states fell by over 0.1 eV. This record's values include no such further random structures.", "To scale any error here, 0.1 eV is 6.3% of this crystal's gap in HSE06. The tests and other runs of ours that the methods' notes cite mostly used earlier builds of the programs."], "on r²SCAN+rVV10": ["Aligned by the mean electrostatic potential, HSE06's valence-band top lies 0.25 eV below r²SCAN+rVV10's, and its conduction-band bottom 0.19 eV above r²SCAN+rVV10's, whose gap is 1.15 eV with the supercell's settings. Unless it is said below, a deep level stays put while those edges move, so its depth changes by that edge's shift.", "With r²SCAN+rVV10, VASP also relaxed the states that are stable or nearly so in a larger supercell, of 114 atoms whose images lie 13.8 Å apart, and corrected them likewise. That changed their energies by +0.08 eV at +1, +0.05 eV at 0 and 0.00 eV at −1. In that cell they and the perfect crystal were last relaxed with four k-points in place of one, which by itself changed their energies by up to 0.01 eV. The results include those changes, while the structures and the relaxation that follows a capture are the first cell's. Any other charge takes the change of the nearest one that was repeated. Counting from the valence-band top, the first cell alone gave (+1/0) at 1.23 eV; (0/−1) at 1.34 eV.", "At a charge of +1, it has 4 S at 2.19 to 2.44 Å. At a charge of 0, with one unpaired electron and 68% of the atoms' spin on one Au and six W, it has 6 S at 2.54 Å. At a charge of −1, it has 6 S at 2.52 to 2.55 Å.", "At a charge of 0 the defect can capture a hole from the valence-band top, which frees 1.21 eV. The atoms then rearrange, by 25.3 amu^½ Å in mass-weighted distance, and give 0.27 eV to phonons, so the emission peaks at 0.94 eV. An atom moves by 1.5 Å or more, even to the nearest copy of the final structure. Any error in HSE06's gap passes into these energies. So this capture's relaxation probably includes a step from one well to another, which one pair of parabolas doesn't describe, and no phonon energy, Huang–Rhys factor, barrier or width is given. This isn't the light of a transition within Au's own d or f shells, which wasn't calculated. In our tests of an earlier version of this method in GaN, emission peaks were 0.15 to 0.9 eV too low, or 4 to 26% of its gap.", "Each layer's mean position in its plane was held, since in a supercell one defect can make whole layers slide, as it couldn't in a large crystal. Where Au has a partly filled d or f shell, its levels are less sure, since r²SCAN misplaces such a shell.", "The charge 0 is stable by only 0.04 eV, which is within this method's error, so it may not be stable at all.", "The chemical potentials rest on energies at 0 K in r²SCAN+rVV10, by our DFT code, of the elements, the host and any competing phases, each relaxed within its symmetry and searched for lower magnetic states in small cells. Those phases were picked from lists of known and predicted crystals by earlier calculations and learned potentials' estimates, so one may have been missed. Unmeasured cells that seem to be only the host with a little of the guest weren't counted."], "on HSE06": ["Our DFT code then relaxed the perfect cell and three of the defect's structures in HSE06, on the same lattice but without dispersion forces. The perfect cell's atoms moved by up to 0.01 Å, which gained 0.04 eV, and the defect's structures were given the same moves beforehand. The valence-band top and the gap of 1.59 eV are HSE06's by our DFT code for the crystal's own cell, whose atoms were relaxed likewise, but on a k-mesh and with its symmetry kept. That widened the gap by 0.01 eV.", "At each structure's end our DFT code searched for a lower electronic state, with the net spin free. The atoms were held in that search, so it can miss a state that is lower only once they have moved. For the states that count it found none more than 0.03 eV lower.", "With r²SCAN+rVV10, VASP also relaxed the states that are stable or nearly so in a larger supercell, of 114 atoms whose images lie 13.8 Å apart, and corrected them likewise. That changed their energies by +0.08 eV at +1, +0.05 eV at 0 and 0.00 eV at −1. In that cell they and the perfect crystal were last relaxed with four k-points in place of one, which by itself changed their energies by up to 0.01 eV. HSE06 wasn't run in that cell, and its energies at those charges are given the same changes. Any other charge takes the change of the nearest one that was repeated.", "As the Fermi level rises through the gap, the defect's charge goes from +1 to 0, then −1. (+1/0) lies 1.29 eV above the valence-band top and 0.30 eV below the conduction-band bottom. (0/−1) lies 1.35 eV above the valence-band top and 0.24 eV below the conduction-band bottom.", "Counting from the valence-band top, the study from r²SCAN+rVV10's energies, in HSE06's gap of 1.58 eV on r²SCAN's structure, has (+1/0) at 1.21 eV; (0/−1) at 1.29 eV.", "At a charge of +1, it has 4 S at 2.19 to 2.44 Å. At a charge of 0, with one unpaired electron and 43% of the atoms' spin on one Au and four W, it has 6 S at 2.55 Å. At a charge of −1, it has 6 S at 2.55 Å.", "The defect's own relaxation in HSE06 gained 0.01 eV at +1, 0.00 eV at 0 and 0.01 eV at −1.", "At a charge of 0 the defect can capture a hole from the valence-band top, which frees 1.29 eV. The atoms then rearrange, by 25.3 amu^½ Å in mass-weighted distance, and give 0.27 eV to phonons, so the emission peaks at 1.03 eV. An atom moves by 1.5 Å or more, even to the nearest copy of the final structure. Any error in HSE06's gap passes into these energies. So this capture's relaxation probably includes a step from one well to another, which one pair of parabolas doesn't describe, and no phonon energy, Huang–Rhys factor, barrier or width is given. This isn't the light of a transition within Au's own d or f shells, which wasn't calculated. This hybrid's light, as it's calculated here, wasn't checked against measurement.", "Each layer's mean position in its plane was held, since in a supercell one defect can make whole layers slide, as it couldn't in a large crystal. Where Au has a partly filled d or f shell, its levels are less sure, since its starting structures and spins come from semilocal functionals, and a hybrid too can misplace such a shell.", "The charge 0 is stable by only 0.03 eV, which is within this method's error, so it may not be stable at all."], "on DD-RSH-CAM": ["Our DFT code then relaxed the perfect cell and three of the defect's structures in DD-RSH-CAM, on the same lattice but without dispersion forces. The perfect cell's atoms moved by up to 0.01 Å, which gained 0.03 eV, and the defect's structures were given the same moves beforehand. The valence-band top and the gap of 1.62 eV are DD-RSH-CAM's by our DFT code for the crystal's own cell, whose atoms were relaxed likewise, but on a k-mesh and with its symmetry kept. That widened the gap by 0.01 eV. DD-RSH-CAM's share of exact exchange falls from 100% at short range to 9% at long range, which is the inverse of the crystal's electronic permittivity, and is half way between at 0.3 Å. Where a band edge is made of d levels whose shell isn't full, DD-RSH-CAM's gap can be far too wide: by 1 to 3 eV in the monoxides from MnO to NiO (Liu et al., 2020, J. Phys.: Condens. Matter 32, 015502). In our tests it is 0.7 eV too wide in TiO₂, whose shell is empty, and in LiCoO₂, whose cobalt has no moment, it is 6.5 eV where HSE06 gives 4.2.", "At each structure's end our DFT code searched for a lower electronic state, with the net spin free. The atoms were held in that search, so it can miss a state that is lower only once they have moved. For the states that count it found none more than 0.03 eV lower.", "With r²SCAN+rVV10, VASP also relaxed the states that are stable or nearly so in a larger supercell, of 114 atoms whose images lie 13.8 Å apart, and corrected them likewise. That changed their energies by +0.08 eV at +1, +0.05 eV at 0 and 0.00 eV at −1. In that cell they and the perfect crystal were last relaxed with four k-points in place of one, which by itself changed their energies by up to 0.01 eV. DD-RSH-CAM wasn't run in that cell, and its energies at those charges are given the same changes. Any other charge takes the change of the nearest one that was repeated.", "As the Fermi level rises through the gap, the defect's charge goes from +1 to 0, then −1. (+1/0) lies 1.19 eV above the valence-band top and 0.43 eV below the conduction-band bottom. (0/−1) lies 1.37 eV above the valence-band top and 0.25 eV below the conduction-band bottom.", "Counting from the valence-band top, the study from r²SCAN+rVV10's energies, in HSE06's gap of 1.6 eV, has (+1/0) at 1.21 eV; (0/−1) at 1.29 eV. That puts (+1/0) 0.37 eV and (0/−1) 0.29 eV below HSE06's conduction-band bottom.", "At a charge of +1, it has 4 S at 2.20 to 2.45 Å. At a charge of 0, with one unpaired electron and 43% of the atoms' spin on one Au and four W, it has 6 S at 2.55 Å. At a charge of −1, it has 6 S at 2.53 to 2.56 Å.", "The defect's own relaxation in DD-RSH-CAM gained 0.01 eV at +1, 0.00 eV at 0 and 0.00 eV at −1.", "At a charge of 0 the defect can capture a hole from the valence-band top, which frees 1.19 eV. The atoms then rearrange, by 25.3 amu^½ Å in mass-weighted distance, and give 0.14 eV to phonons, so the emission peaks at 1.05 eV. An atom moves by 1.5 Å or more, even to the nearest copy of the final structure. Any error in DD-RSH-CAM's gap passes into these energies. So this capture's relaxation probably includes a step from one well to another, which one pair of parabolas doesn't describe, and no phonon energy, Huang–Rhys factor, barrier or width is given. This isn't the light of a transition within Au's own d or f shells, which wasn't calculated. This hybrid's light, as it's calculated here, wasn't checked against measurement.", "Each layer's mean position in its plane was held, since in a supercell one defect can make whole layers slide, as it couldn't in a large crystal. Where Au has a partly filled d or f shell, its levels are less sure, since its starting structures and spins come from semilocal functionals, and a hybrid too can misplace such a shell.", "The charge 0 is stable by only 0.09 eV, which is within this method's error, so it may not be stable at all."]}, "run_times": ["HSE06 single point, with a search for lower states, in our DFT code (54 atoms): 169 s on 8 vCPUs (AMD EPYC).", "HSE06 relaxation, with a search for lower states, in our DFT code (54 atoms): 97 s on 8 vCPUs (AMD EPYC).", "HSE06 band edges of the host in our DFT code (6 atoms): 5 s on 16 vCPUs (AMD EPYC).", "HSE06 relaxation of the host's own cell in our DFT code (6 atoms): 15 s on 8 vCPUs (AMD EPYC).", "HSE06 band edges of the host in our DFT code (6 atoms): 19 s on 8 vCPUs (AMD EPYC).", "HSE06 relaxation, with a search for lower states, in our DFT code, 3 runs (55 atoms): 14 to 26 s each on one H200.", "DD-RSH-CAM single point, with a search for lower states, in our DFT code (54 atoms): 373 s on 8 vCPUs (AMD EPYC).", "DD-RSH-CAM relaxation, with a search for lower states, in our DFT code (54 atoms): 121 s on 8 vCPUs (AMD EPYC).", "DD-RSH-CAM band edges of the host in our DFT code (6 atoms): 8 s on 16 vCPUs (AMD EPYC).", "DD-RSH-CAM relaxation of the host's own cell in our DFT code (6 atoms): 13 s on 8 vCPUs (AMD EPYC).", "DD-RSH-CAM band edges of the host in our DFT code (6 atoms): 12 s on 8 vCPUs (AMD EPYC).", "DD-RSH-CAM relaxation, with a search for lower states, in our DFT code, 3 runs (55 atoms): 20 to 37 s each on one H200.", "HSE06 single point, with a search for lower states, in our DFT code (55 atoms): 12 s on one H200.", "DD-RSH-CAM single point, with a search for lower states, in our DFT code (55 atoms): 12 s on one H200.", "HSE06 single point of a reference in our DFT code (1 atoms): 9 s on 8 vCPUs (AMD EPYC).", "r²SCAN+rVV10 single point, with a search for lower states, in our DFT code, 4 runs (54 to 55 atoms): 77 to 215 s each on 8 vCPUs (Intel Xeon).", "r²SCAN+rVV10 single point of a reference in our DFT code (1 atoms): 5 s on 8 vCPUs (AMD EPYC).", "G₀W₀ of the host in our DFT code (6 atoms): 23 s on 16 vCPUs (Intel Xeon).", "G₀W₀ of a doped supercell in our DFT code, 2 runs (55 atoms): 40 to 57 s each on 16 vCPUs (AMD EPYC)."]}